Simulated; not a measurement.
{"formula": "HfCrSi", "space_group": "Pnma", "property": "phonon spectrum", "method": {"name": "harmonic phonons by finite displacements in r²SCAN", "program": "The DFT code for the forces and phonopy 4.13 for the interpolation, with our own scripts for the force constants and sums", "known_error": "In our tests on crystals that r²SCAN makes magnetic metals, the highest optical frequency at Γ, without any longitudinal shift, was typically 4% from the measured one and at worst 19% (12 crystals), but it gave a stable ferromagnet (hcp Co) a large imaginary mode in two programs."}, "notes": ["The force constants are from frozen waves at 10 distinct wavevectors, on a superlattice that is at least 13 Å across.", "The electrons are smeared by 0.15 eV, which weakens any anomaly that comes from the Fermi surface.", "The sums over the modes are given whether or not the crystal survives to each temperature, and leave out anharmonicity, thermal expansion, the electrons' part and the spins' part.", "The k-points can move a metal's low modes far: in our tests a denser mesh raised one by half in one metal, and made a large imaginary one real in another.", "An instability that the Fermi surface causes between the calculated wavevectors could be missed, as could a weak one to a uniform strain.", "The Debye temperature is that of a Debye spectrum with the same mean frequency, and can lie far from the usual one, which rests on the sound waves.", "The dispersion's lines are in the reciprocal axes of the conventional cell, and run from Γ up to the wave that doubles the primitive cell. A point with * is interpolated, which is least sure for the lowest branches, and can make a real mode imaginary.", "Wavevectors q are in the reciprocal axes of the conventional cell.", "The values leave out spin–orbit coupling.", "The remaining notes are on the crystal's structure and ground state.", "r²SCAN puts the magnetic metals Cr, Fe and Co too low in energy beside many of their compounds, so one that has been made can seem unstable, most of all where that element is among its competing phases.", "r²SCAN can give a metal moments that are too large, or that the real one lacks, and can choose the wrong order.", "r²SCAN's large moments on Cr made several metals' volumes over 5% too large in our tests."], "caution": "The crystal's structure or ground state is in some doubt; see the notes after the results.", "values": {"has_imaginary_modes": false, "highest_frequency_cm-1": 392, "optical_frequencies_at_gamma_cm-1": [104, 109, 115, 122, 123, 126, 133, 139, 144, 179, 184, 186, 187, 194, 195, 199, 204, 207, 236, 248, 266, 314, 326, 346, 358, 362, 365, 366, 368, 368, 375, 384, 392], "frequencies_at_zone_boundary_cm-1": {"q = (0, 0, 1/2)": [65, 65, 73, 73, 101, 101, 122, 122, 137, 137, 137, 137, 178, 178, 187, 187, 197, 197, 205, 205, 214, 214, 243, 243, 338, 338, 345, 345, 364, 364, 367, 367, 368, 368, 388, 388], "q = (1/2, 0, 0)": [76, 76, 91, 91, 108, 108, 117, 117, 125, 125, 132, 132, 177, 177, 186, 186, 198, 198, 198, 198, 228, 228, 259, 259, 324, 324, 350, 350, 362, 362, 366, 366, 369, 369, 389, 389], "q = (0, 1/2, 0)": [85, 85, 104, 104, 114, 114, 119, 119, 125, 125, 130, 130, 142, 142, 154, 154, 191, 191, 211, 211, 234, 234, 236, 236, 342, 342, 345, 345, 369, 369, 380, 380, 382, 382, 392, 392], "q = (1/2, 1/2, 1/2)": [86, 86, 86, 86, 123, 123, 123, 123, 132, 132, 132, 132, 142, 142, 142, 142, 202, 202, 202, 202, 236, 236, 236, 236, 345, 345, 345, 345, 370, 370, 370, 370, 387, 387, 387, 387], "q = (1/2, 0, 1/2)": [92, 92, 105, 105, 107, 107, 113, 113, 122, 122, 127, 127, 176, 176, 186, 186, 197, 197, 201, 201, 223, 223, 244, 244, 336, 336, 350, 350, 363, 363, 367, 367, 368, 368, 383, 383], "q = (0, 1/2, 1/2)": [95, 95, 98, 98, 111, 111, 117, 117, 122, 122, 130, 130, 147, 147, 156, 156, 189, 189, 210, 210, 234, 234, 236, 236, 341, 341, 345, 345, 368, 368, 380, 380, 384, 384, 391, 391], "q = (1/2, 1/2, 0)": [96, 96, 96, 96, 115, 115, 115, 115, 133, 133, 133, 133, 142, 142, 142, 142, 202, 202, 202, 202, 237, 237, 237, 237, 345, 345, 345, 345, 369, 369, 369, 369, 388, 388, 388, 388]}, "dispersion_cm-1": {"(ζ, 0, 0)": {"ζ = 0": [0, 0, 0, 104, 109, 115, 122, 123, 126, 133, 139, 144, 179, 184, 186, 187, 194, 195, 199, 204, 207, 236, 248, 266, 314, 326, 346, 358, 362, 365, 366, 368, 368, 375, 384, 392], "ζ = 1/4*": [40, 48, 65, 102, 106, 114, 118, 121, 127, 128, 135, 140, 175, 182, 187, 192, 192, 193, 199, 202, 216, 234, 252, 264, 319, 325, 346, 356, 362, 363, 366, 367, 369, 371, 386, 391], "ζ = 1/2": [76, 76, 91, 91, 108, 108, 117, 117, 125, 125, 132, 132, 177, 177, 186, 186, 198, 198, 198, 198, 228, 228, 259, 259, 324, 324, 350, 350, 362, 362, 366, 366, 369, 369, 389, 389]}, "(0, ζ, 0)": {"ζ = 0": [0, 0, 0, 104, 109, 115, 122, 123, 126, 133, 139, 144, 179, 184, 186, 187, 194, 195, 199, 204, 207, 236, 248, 266, 314, 326, 346, 358, 362, 365, 366, 368, 368, 375, 384, 392], "ζ = 1/4*": [77, 82, 91, 107, 108, 111, 112, 122, 126, 127, 129, 131, 163, 165, 167, 180, 192, 197, 202, 208, 210, 235, 244, 257, 325, 336, 348, 353, 365, 368, 373, 378, 381, 381, 384, 391], "ζ = 1/2": [85, 85, 104, 104, 114, 114, 119, 119, 125, 125, 130, 130, 142, 142, 154, 154, 191, 191, 211, 211, 234, 234, 236, 236, 342, 342, 345, 345, 369, 369, 380, 380, 382, 382, 392, 392]}, "(0, 0, ζ)": {"ζ = 0": [0, 0, 0, 104, 109, 115, 122, 123, 126, 133, 139, 144, 179, 184, 186, 187, 194, 195, 199, 204, 207, 236, 248, 266, 314, 326, 346, 358, 362, 365, 366, 368, 368, 375, 384, 392], "ζ = 1/4*": [34, 38, 56, 93, 99, 117, 118, 126, 130, 134, 138, 142, 178, 182, 185, 187, 195, 198, 199, 207, 207, 234, 237, 257, 324, 332, 344, 356, 363, 365, 365, 368, 368, 371, 385, 391], "ζ = 1/2": [65, 65, 73, 73, 101, 101, 122, 122, 137, 137, 137, 137, 178, 178, 187, 187, 197, 197, 205, 205, 214, 214, 243, 243, 338, 338, 345, 345, 364, 364, 367, 367, 368, 368, 388, 388]}}, "density_of_states": {"bin_width_cm-1": 20, "percent_of_modes": [0, 0, 1, 2, 6, 11, 14, 4, 5, 8, 6, 6, 4, 0, 0, 0, 4, 7, 13, 9]}, "mean_frequency_cm-1": 225, "mean_frequency_by_element_cm-1": {"Hf": 126, "Cr": 214, "Si": 336}, "debye_temperature_of_the_mean_frequency_K": 432, "widest_gap_cm-1": 48, "branch_groups": [{"branches": 24, "range_cm-1": [0, 266], "kinetic_energy_percent": {"Hf": 49, "Cr": 44}}, {"branches": 12, "range_cm-1": [314, 392], "kinetic_energy_percent": {"Si": 86, "Cr": 12}}], "zero_point_energy_meV_per_atom": 41.9, "vibrational_free_energy_meV_per_atom": {"50 K": 42, "100 K": 39, "200 K": 25, "298 K": 1, "600 K": -113, "1000 K": -323}, "vibrational_entropy_J_per_K_mol_atoms": {"50 K": 2.0, "100 K": 7.8, "200 K": 19.1, "298 K": 27.5, "600 K": 43.9, "1000 K": 56.4}, "isochoric_heat_capacity_J_per_K_mol_atoms": {"50 K": 4.9, "100 K": 12.3, "200 K": 19.7, "298 K": 22.3, "600 K": 24.2, "1000 K": 24.7}, "isochoric_specific_heat_at_298_K_J_per_g_K": 0.258, "mean_on_site_force_constant_N_per_m": {"Hf": 189, "Cr": 156, "Si": 196}, "rms_displacement_along_one_axis_at_298_K_Å": {"Hf": 0.06, "Cr": 0.071, "Si": 0.068}, "rms_displacement_along_one_axis_at_0_K_Å": {"Hf": 0.029, "Cr": 0.042, "Si": 0.045}, "rms_displacement_by_axis_at_298_K_Å": {"Hf": {"a": 0.059, "b": 0.061, "c": 0.059}, "Cr": {"a": 0.066, "b": 0.084, "c": 0.06}, "Si": {"a": 0.064, "b": 0.065, "c": 0.073}}}, "structure": {"cell": {"a": 6.634, "b": 3.645, "c": 7.854}, "sites": [["Hf", "4c", 0.034, 0.25, 0.1701], ["Cr", "4c", 0.1316, 0.25, 0.5587], ["Si", "4c", 0.2624, 0.25, 0.8638]], "relaxed_in": "r²SCAN", "starting_structure": "a calculated one from the Materials Project"}, "ground_state": {"method": "r²SCAN", "program": "dft", "energy_above_hull_meV_per_atom": 11, "magnetic_order": "antiferromagnetic"}, "notes_on_the_results": {"notes": ["The zone's boundary is listed only where a wave doubles the cell. The softest mode there has 77% of its kinetic energy on Hf and 14% on Cr, and moves the atoms mostly along a. Hf moves furthest.", "The forces are those of its calculated antiferromagnetic order at 0 K.", "The remaining notes are on the crystal's structure and ground state.", "The crystal lies 11 meV per atom above another structure of this formula, one built by analogy with a form of HfVSi, in space group P4/nmm."]}, "run_times": {"this_property": ["r²SCAN single point, 69 runs (spin-polarised): from 40 s (12 atoms, 512 k-points) to 9.4 min (48 atoms, 128 k-points) on 16 vCPUs, summing to 4.7 h.", "phonopy, phonon spectrum and thermal properties from given force constants (12 atoms): 2 s on 4 vCPUs (AMD EPYC).", "phonopy, phonon density of states from given force constants (12 atoms): 2 s on 4 vCPUs (AMD EPYC).", "phonopy, phonon dispersion from given force constants (12 atoms): 1 s on 4 vCPUs (AMD EPYC).", "Together these used 74 vCPU-hours."]}}